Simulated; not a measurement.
{"formula": "KHTeOF4", "space_group": "P2_1", "property": "electronic permittivity and Born charges", "method": {"name": "HSE06 perturbation theory, with the ions held, on the structure from r²SCAN", "program": "dft", "known_error": "In our tests of HSE06 on 19 crystals without moments, the electronic permittivity was typically 2% from the measured one, and at worst 35% too low, but no tested crystal was molecular or hydrogen-bonded."}, "notes": ["The indices and the reflectance, at normal incidence, hold well below the gap and above the vibrations, and the polarisability is by Clausius and Mossotti's relation. A single permittivity is a mean over directions, and the single index and the reflectance follow from the mean electronic permittivity. The principal indices are listed lowest first, and the birefringence is their spread.", "Tensors have x along a and y in the plane of a and b, and a Born tensor is that of the atom at its site's listed position, with a row for each direction of the field. An element's sites are numbered in the structure's order.", "The structure's stability wasn't tested in HSE06.", "The values leave out spin–orbit coupling.", "The remaining notes are on the crystal's structure and ground state.", "The gap of a halide in r²SCAN is typically 25 to 35% too narrow, by our tests."], "caution": "The crystal's structure or ground state is in some doubt; see the notes after the results.", "structure": {"cell": {"a": 4.965, "b": 6.824, "c": 7.575, "beta": 105.94}, "sites": [["K", "2a", 0.1686, 0, 0.2911], ["H", "2a", 0.25, 0.4582, 0.3713], ["Te", "2a", 0.4436, 0.9358, 0.8294], ["O", "2a", 0.4304, 0.393, 0.3844], ["F", "2a", 0.0866, 0.0158, 0.6321], ["F", "2a", 0.1722, 0.3418, 0.0387], ["F", "2a", 0.3389, 0.6509, 0.7809], ["F", "2a", 0.4009, 0.7038, 0.179]], "relaxed_in": "r²SCAN", "starting_structure": "a calculated one from the Materials Project"}, "values": {"electronic_permittivity": 2.2, "refractive_index": 1.48, "principal_refractive_indices": [1.445, 1.495, 1.506], "birefringence": 0.061, "reflectance_below_the_gap": 0.038, "electronic_polarisability_Å3_per_formula_unit": 8.4, "electronic_permittivity_tensor": [[2.24, 0, 0.07], [0, 2.23, 0], [0.07, 0, 2.12]], "born_charges_e": [{"site": "K", "mean": 1.23, "tensor": [[1.18, 0, 0.05], [-0.07, 1.23, -0.01], [0.03, 0.01, 1.29]]}, {"site": "H", "mean": 0.59, "tensor": [[1.17, -0.27, 0.04], [-0.06, 0.34, 0.04], [-0.04, 0.08, 0.26]]}, {"site": "Te", "mean": 3.91, "tensor": [[3.92, 0.13, 0.61], [0.22, 4.5, -0.16], [0.66, -0.12, 3.31]]}, {"site": "O", "mean": -1.14, "tensor": [[-1.45, 0.07, 0.31], [-0.07, -0.8, 0], [0.38, -0.03, -1.19]]}, {"site": "F1", "mean": -1.19, "tensor": [[-1.69, 0.19, -0.8], [0.19, -0.58, 0.29], [-0.48, 0.25, -1.32]]}, {"site": "F2", "mean": -1.1, "tensor": [[-1.6, -0.31, -0.35], [-0.35, -0.74, -0.17], [-0.6, -0.22, -0.95]]}, {"site": "F3", "mean": -1.14, "tensor": [[-0.75, -0.39, -0.07], [-0.21, -1.97, -0.25], [-0.01, -0.09, -0.72]]}, {"site": "F4", "mean": -1.15, "tensor": [[-0.8, 0.45, 0.2], [0.66, -1.99, -0.03], [0.06, 0.22, -0.68]]}]}, "ground_state": {"method": "r²SCAN", "program": "dft", "energy_above_hull_meV_per_atom": 0, "magnetic_order": "none"}, "notes_on_the_results": {"notes": ["The remaining notes are on the crystal's structure and ground state.", "The crystal's relaxation moved far from the starting structure."]}, "run_times": {"this_property": ["HSE06 single point (16 atoms, 12 k-points): 12 s on 16 vCPUs (AMD EPYC).", "HSE06 DFPT permittivity and Born charges with their ground state (16 atoms, 12 k-points, further k-points of its own for the field's response): 55 s on 16 vCPUs (AMD EPYC).", "Together these used 18 vCPU-minutes."]}}